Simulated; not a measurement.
{"material": "CuAl on β-Ga₂O₃(001)", "family": "contacts to zinc oxide and gallium oxide", "design": {"semiconductor": "beta-Ga2O3", "face": "(001)", "contact": "CuAl"}, "name": "CuAl on β-Ga₂O₃(001)", "semiconductor": "beta-Ga2O3", "semiconductor_face": "(001)", "contact": "CuAl", "contact_structure": "relaxed from COD 9017528", "contact_space_group": "C2/m", "spin": "none, so any magnetic order is left out", "terminating_element": null, "segregated_element": null, "method": "Periodic cells of alternating semiconductor and contact, each with two interfaces and its own orientation of the contact, which takes the strain. The learned potential PET-MAD chose each cell's endings and arrangement. The DFT code then relaxed all but the semiconductor's middle in r²SCAN (PAW, 480 eV). A barrier joins r²SCAN's Fermi level to the bulk's HSE06 band edges through the electrostatic potential in that middle. It and the interface energy are means of the cell's two interfaces. The interface energy is against the bulk semiconductor and the strained contact, whose strain energy is the learned potential's, at the chemical potentials given, which are in the middle of any range that is left free, and against the pure element for any added atoms. That with no reservoir has each cell at the potentials that favour it least, of those that the two crystals allow. A relaxation has settled once its forces are under 0.12 eV/Å and the next step promises under 0.03 eV, or once they are under 0.35 eV/Å and two steps have gained under 0.03 eV.", "check_against_measurements": {"summary": "This method failed its comparison with measurements on such contacts. Against published electron barriers of 28 contacts on ZnO and β-Ga₂O₃, it was 0.57 eV off (root mean square), and 0.28 eV too low on average. The difference between two contacts was 0.75 eV off, which is worse than the 0.25 eV of predicting none, as it makes barriers vary with the metal far more than measured ones do. Compounds and interface energies are unchecked. That comparison came before the search was made to favour stoichiometric faces, and a rerun of most of its cases was still worse than predicting none. The calculated gaps of ZnO and β-Ga₂O₃ are only 2.50 and 4.19 eV, against a measured 3.35 (as quoted in Allen's thesis, University of Canterbury, 2008) and 4.88 (as quoted by Mock et al., Physical Review B 96, 245205, 2017), so hole barriers are probably too low. So these values are this method's, and aren't known to be a real contact's.", "properties": {}}, "notes": ["every interface is clean and at 0 K; the search lets the outer 3 to 4 Å of each crystal mix, which for a reactive metal can take up most or all of the contact, as that may be only 11 Å thick", "the search is short and can miss the lowest arrangement, and the barriers have no image lowering or band bending", "the k-mesh is shifted to leave out the zone's centre, so states at a band's very edge aren't sampled; a negative barrier means that the Fermi level lies in the band, and its size is rough", "in choosing the cells, any more or less O than a stoichiometric face has was priced at whichever end of the semiconductor's range of chemical potentials favours it least"], "caution": "Some of these results are doubtful; see the notes after them.", "electron_barrier_eV": 0.01, "hole_barrier_eV": 4.17, "hse06_band_gap_eV": 4.19, "interface_energy_J_per_m2": -2.1, "interface_energy_with_no_reservoir_J_per_m2": -0.1, "values_are": "means over the cells", "cells_without_a_result": 0, "barrier_standard_error_eV": 0.14, "barrier_standard_error_is": "from the 0.27 eV by which such a contact's cells usually scatter", "chemical_potentials_against_the_elements_eV": {"Ga": -2.61, "O": -1.74, "Cu": -0.24, "Al": -0.24}, "cells": [{"contact_face": "(20-1)", "contact_strains_percent": [3.5, -1.6], "area_angstrom2": 74.5, "formula": "Al39Cu30Ga64O107", "electron_barrier_eV": -0.05, "hole_barrier_eV": 4.24, "interface_energy_J_per_m2": -2.36, "k_mesh": [4, 2, 1], "largest_force_eV_per_angstrom": 0.042, "relaxation_settled": true, "thickest_mixed_layer_angstrom": 0.7, "contact_atoms": 69, "contact_atoms_over_3.6_angstrom_from_the_semiconductors": 34, "structure_from_the_learned_potential": {"lattice_angstrom": [[-1.519, 6.128, 0.0], [-12.153, 0.0, 0.0], [-3.95, 1.51, 37.151]], "species": ["Al", "Cu", "Al", "Cu", "Cu", "Al", "Al", "Al", "Al", "Cu", "Cu", "Cu", "Cu", "Cu", "Al", "Cu", "Al", "Al", "Al", "Al", "O", "Al", "O", "Al", "Al", "Al", "O", "O", "O", "O", "O", "O", "O", "O", "Ga", "Ga", "O", "O", "Ga", "Ga", "O", "O", "Ga", "Ga", "Ga", "Ga", "O", "O", "O", "O", "O", "O", "O", "O", "Ga", "Ga", "Ga", "Ga", "O", "O", "O", "O", "Ga", "Ga", "Ga", "Ga", "O", "O", "O", "O", "O", "O", "O", "O", "Ga", "Ga", "Ga", "Ga", "O", "O", "O", "O", "Ga", "Ga", "Ga", "Ga", "O", "O", "O", "O", "O", "O", "O", "O", "Ga", "Ga", "Ga", "Ga", "O", "O", "O", "O", "Ga", "Ga", "Ga", "Ga", "O", "O", "O", "O", "O", "O", "O", "O", "Ga", "Ga", "Ga", "Ga", "O", "O", "O", "O", "Ga", "Ga", "Ga", "Ga", "O", "O", "O", "O", "O", "O", "O", "O", "Ga", "Ga", "Ga", "Ga", "O", "O", "O", "O", "Ga", "Ga", "Ga", "Ga", "O", "O", "O", "O", "O", "O", "O", "O", "Ga", "Ga", "Ga", "Ga", "O", "O", "O", "O", "Ga", "Ga", "Ga", "Ga", "O", "O", "O", "O", "O", "O", "O", "O", "Ga", "Ga", "Ga", "Ga", "O", "Ga", "O", "Ga", "O", "O", "Ga", "Ga", "O", "O", "O", "O", "O", "O", "O", "O", "Al", "Al", "Al", "Al", "O", "Al", "Al", "Al", "Al", "Al", "Cu", "Cu", "Cu", "Cu", "Cu", "Cu", "Al", "Cu", "Al", "Cu", "Al", "Al", "Al", "Cu", "Al", "Cu", "Cu", "Cu", "Cu", "Cu", "Cu", "Al", "Al", "Al", "Al", "Al", "Al", "Al", "Al", "Al", "Cu", "Cu", "Cu", "Cu", "Cu", "Cu"], "cartesian_positions_angstrom": [[-1.47, 5.668, -16.456], [-3.992, 5.776, -16.154], [-8.48, 1.491, -15.806], [-7.448, 3.773, -15.775], [-11.064, 1.679, -15.795], [-1.563, 1.989, -15.826], [-4.949, 3.524, -15.689], [-10.08, 3.924, -15.613], [-6.41, 6.05, -15.289], [-12.472, 3.961, -14.874], [-8.767, 5.68, -14.588], [-2.777, 4.281, -14.61], [-6.368, 1.858, -14.365], [-9.802, -0.058, -14.284], [-12.247, 0.355, -13.976], [-2.798, 0.146, -13.863], [-8.015, 3.418, -13.414], [-4.432, 2.676, -13.19], [-10.602, 2.577, -13.167], [-1.534, 2.704, -13.048], [-12.202, 1.748, -12.787], [-8.001, 0.78, -12.621], [-2.992, 1.811, -12.673], [-5.956, 5.285, -12.196], [-12.062, 5.112, -12.132], [-3.034, 5.082, -12.079], [-7.339, 4.169, -11.911], [-10.847, 3.841, -11.829], [-4.533, 3.98, -11.764], [-1.505, 4.017, -11.705], [-7.682, 0.259, -10.921], [-10.636, 0.005, -10.701], [-4.536, 0.09, -10.716], [-3.039, 6.091, -10.648], [-7.595, 3.386, -10.211], [-10.644, 3.306, -10.059], [-9.1, 2.356, -10.058], [-6.107, 2.318, -10.018], [-4.565, 3.257, -9.957], [-1.498, 3.255, -9.912], [-12.143, 2.266, -9.86], [-3.031, 2.297, -9.865], [-6.129, 0.42, -9.64], [-9.111, 0.445, -9.568], [-12.146, 0.381, -9.511], [-3.043, 0.4, -9.498], [-7.641, 4.706, -8.928], [-10.615, 4.688, -8.858], [-4.575, 4.662, -8.794], [-1.506, 4.666, -8.765], [-7.602, 0.622, -8.212], [-10.612, 0.62, -8.15], [-4.575, 0.618, -8.154], [-1.522, 0.606, -8.117], [-9.117, 4.848, -7.444], [-6.085, 4.869, -7.405], [-12.141, 4.868, -7.378], [-3.039, 4.861, -7.352], [-9.116, 2.923, -7.216], [-6.078, 2.934, -7.207], [-12.154, 2.938, -7.151], [-3.04, 2.934, -7.143], [-7.596, 1.94, -6.838], [-10.632, 1.946, -6.806], [-4.566, 1.936, -6.804], [-1.518, 1.94, -6.785], [-1.511, 5.241, -6.254], [-10.615, 5.214, -6.28], [-7.608, 5.195, -6.296], [-4.571, 5.226, -6.262], [-10.631, 1.487, -5.05], [-7.595, 1.494, -5.07], [-4.562, 1.482, -5.048], [-1.52, 1.476, -5.036], [-1.519, 4.751, -4.484], [-10.634, 4.751, -4.484], [-7.596, 4.751, -4.484], [-4.557, 4.751, -4.484], [-12.153, 3.757, -4.196], [-9.115, 3.757, -4.196], [-6.076, 3.757, -4.196], [-3.038, 3.757, -4.196], [-12.153, 1.848, -3.866], [-9.115, 1.848, -3.866], [-6.076, 1.848, -3.866], [-3.038, 1.848, -3.866], [-1.519, 6.085, -3.178], [-10.634, 6.085, -3.178], [-7.596, 6.085, -3.178], [-4.557, 6.085, -3.178], [-10.634, 2.013, -2.462], [-7.596, 2.013, -2.462], [-4.557, 2.013, -2.462], [-1.519, 2.013, -2.462], [-10.634, 0.123, -1.775], [-7.596, 0.123, -1.775], [-4.557, 0.123, -1.775], [-1.519, 0.123, -1.775], [-12.153, 4.341, -1.445], [-9.115, 4.341, -1.445], [-6.076, 4.341, -1.445], [-3.038, 4.341, -1.445], [-10.634, 3.348, -1.156], [-7.596, 3.348, -1.156], [-4.557, 3.348, -1.156], [-1.519, 3.348, -1.156], [-12.153, 0.476, -0.616], [-9.115, 0.476, -0.616], [-6.076, 0.476, -0.616], [-3.038, 0.476, -0.616], [-10.634, 2.88, 0.616], [-7.596, 2.88, 0.616], [-4.557, 2.88, 0.616], [-1.519, 2.88, 0.616], [-12.153, 0.008, 1.156], [-9.115, 0.008, 1.156], [-6.076, 0.008, 1.156], [-3.038, 0.008, 1.156], [-12.153, 5.143, 1.445], [-9.115, 5.143, 1.445], [-6.076, 5.143, 1.445], [-3.038, 5.143, 1.445], [-12.153, 3.233, 1.775], [-9.115, 3.233, 1.775], [-6.076, 3.233, 1.775], [-3.038, 3.233, 1.775], [-12.153, 1.343, 2.462], [-9.115, 1.343, 2.462], [-6.076, 1.343, 2.462], [-3.038, 1.343, 2.462], [-10.634, 3.399, 3.178], [-7.596, 3.399, 3.178], [-4.557, 3.399, 3.178], [-1.519, 3.399, 3.178], [-10.634, 1.509, 3.866], [-7.596, 1.509, 3.866], [-4.557, 1.509, 3.866], [-1.519, 1.509, 3.866], [-12.153, 5.727, 4.196], [-9.115, 5.727, 4.196], [-6.076, 5.727, 4.196], [-3.038, 5.727, 4.196], [-10.634, 4.734, 4.484], [-7.596, 4.734, 4.484], [-4.557, 4.734, 4.484], [-1.519, 4.734, 4.484], [-12.152, 1.88, 5.042], [-9.113, 1.882, 5.041], [-6.075, 1.867, 5.053], [-3.04, 1.865, 5.063], [-10.638, 4.257, 6.264], [-7.583, 4.288, 6.281], [-4.555, 4.286, 6.291], [-1.538, 4.251, 6.265], [-9.115, 1.422, 6.791], [-12.151, 1.424, 6.795], [-6.068, 1.405, 6.81], [-3.031, 1.406, 6.825], [-10.633, 0.424, 7.149], [-1.507, 0.427, 7.175], [-7.6, 0.43, 7.176], [-4.55, 0.427, 7.21], [-12.171, 4.621, 7.368], [-9.111, 4.634, 7.377], [-3.042, 4.633, 7.417], [-6.065, 4.632, 7.428], [-9.104, 2.756, 8.127], [-6.064, 2.734, 8.145], [-12.173, 2.746, 8.142], [-3.046, 2.728, 8.191], [-10.637, 4.828, 8.788], [-1.537, 4.802, 8.805], [-7.573, 4.815, 8.86], [-4.531, 4.763, 8.907], [-7.566, 2.94, 9.501], [-10.635, 2.99, 9.512], [-1.537, 2.933, 9.557], [-4.517, 2.876, 9.561], [-10.662, 1.114, 9.855], [-9.141, 0.115, 9.938], [-1.605, 1.008, 9.945], [-0.038, 0.11, 9.942], [-7.598, 1.062, 9.955], [-4.569, 0.99, 10.061], [-7.628, 6.137, 10.142], [-4.597, 6.056, 10.217], [-9.096, 3.335, 10.68], [-12.15, 3.359, 10.692], [-6.046, 3.186, 10.72], [-2.98, 3.194, 10.876], [-1.403, 5.58, 11.669], [-10.789, 5.706, 11.749], [-7.895, 5.493, 11.914], [-4.99, 5.3, 11.927], [-12.144, 4.502, 12.035], [-8.842, 3.957, 12.313], [-5.706, 3.669, 12.366], [-2.632, 2.891, 12.604], [-1.85, 1.25, 12.731], [-9.194, 0.986, 12.927], [-0.464, 0.197, 13.158], [-6.296, 0.553, 13.266], [-3.268, 0.26, 13.337], [-10.953, 2.841, 13.775], [-7.423, 2.628, 13.906], [-4.649, 2.133, 14.126], [-13.117, 4.147, 14.361], [-3.516, 4.38, 14.455], [-10.769, 0.472, 14.702], [-8.1, 0.394, 14.899], [-5.875, 4.052, 15.394], [-8.524, 4.349, 15.374], [-2.403, 2.479, 15.763], [-3.331, 0.157, 15.718], [-2.324, 6.116, 15.864], [-11.06, 4.662, 15.878], [-9.51, 2.185, 16.027], [-12.046, 2.304, 15.928], [-5.829, 0.31, 15.917], [-3.706, 4.481, 17.142], [-7.229, 2.432, 16.748], [-10.831, 0.467, 17.27], [-13.213, 4.149, 17.109], [-4.609, 2.161, 16.907], [-9.649, 6.176, 17.248], [-12.052, 2.412, 18.439], [-3.462, 0.312, 18.134], [-8.541, 4.287, 18.181], [-2.047, 5.696, 18.656], [-5.762, 3.7, 18.424], [-9.085, 1.614, 18.781], [-2.76, 2.936, 18.799], [-6.274, 0.986, 18.613], [-11.309, 5.02, 18.856], [-1.531, 1.21, 20.142], [-6.752, 5.317, 19.94], [-10.194, 3.276, 20.184], [-11.083, 0.856, 20.05], [-4.033, 4.936, 19.851], [-7.65, 3.034, 20.137]]}, "structure_relaxed_in_r2scan": {"lattice_angstrom": [[-1.519, 6.128, 0.0], [-12.153, 0.0, 0.0], [-3.979, 1.537, 37.154]], "species": ["Al", "Cu", "Al", "Cu", "Cu", "Al", "Al", "Al", "Al", "Cu", "Cu", "Cu", "Cu", "Cu", "Al", "Cu", "Al", "Al", "Al", "Al", "O", "Al", "O", "Al", "Al", "Al", "O", "O", "O", "O", "O", "O", "O", "O", "Ga", "Ga", "O", "O", "Ga", "Ga", "O", "O", "Ga", "Ga", "Ga", "Ga", "O", "O", "O", "O", "O", "O", "O", "O", "Ga", "Ga", "Ga", "Ga", "O", "O", "O", "O", "Ga", "Ga", "Ga", "Ga", "O", "O", "O", "O", "O", "O", "O", "O", "Ga", "Ga", "Ga", "Ga", "O", "O", "O", "O", "Ga", "Ga", "Ga", "Ga", "O", "O", "O", "O", "O", "O", "O", "O", "Ga", "Ga", "Ga", "Ga", "O", "O", "O", "O", "Ga", "Ga", "Ga", "Ga", "O", "O", "O", "O", "O", "O", "O", "O", "Ga", "Ga", "Ga", "Ga", "O", "O", "O", "O", "Ga", "Ga", "Ga", "Ga", "O", "O", "O", "O", "O", "O", "O", "O", "Ga", "Ga", "Ga", "Ga", "O", "O", "O", "O", "Ga", "Ga", "Ga", "Ga", "O", "O", "O", "O", "O", "O", "O", "O", "Ga", "Ga", "Ga", "Ga", "O", "O", "O", "O", "Ga", "Ga", "Ga", "Ga", "O", "O", "O", "O", "O", "O", "O", "O", "Ga", "Ga", "Ga", "Ga", "O", "Ga", "O", "Ga", "O", "O", "Ga", "Ga", "O", "O", "O", "O", "O", "O", "O", "O", "Al", "Al", "Al", "Al", "O", "Al", "Al", "Al", "Al", "Al", "Cu", "Cu", "Cu", "Cu", "Cu", "Cu", "Al", "Cu", "Al", "Cu", "Al", "Al", "Al", "Cu", "Al", "Cu", "Cu", "Cu", "Cu", "Cu", "Cu", "Al", "Al", "Al", "Al", "Al", "Al", "Al", "Al", "Al", "Cu", "Cu", "Cu", "Cu", "Cu", "Cu"], "cartesian_positions_angstrom": [[-1.515, 5.656, -16.453], [-4.045, 5.738, -16.177], [-8.49, 1.463, -15.774], [-7.433, 3.752, -15.754], [-11.06, 1.657, -15.832], [-1.553, 1.938, -15.831], [-4.941, 3.469, -15.704], [-10.068, 3.912, -15.601], [-6.37, 6.031, -15.149], [-12.468, 3.934, -14.946], [-8.743, 5.666, -14.594], [-2.779, 4.275, -14.639], [-6.348, 1.856, -14.313], [-9.801, -0.083, -14.28], [-12.221, 0.408, -13.946], [-2.731, 0.188, -13.837], [-8.057, 3.421, -13.393], [-4.352, 2.723, -13.246], [-10.635, 2.699, -13.191], [-1.542, 2.751, -13.091], [-12.194, 1.826, -12.773], [-7.991, 0.774, -12.66], [-2.966, 1.841, -12.616], [-5.941, 5.316, -12.242], [-12.071, 5.196, -12.146], [-3.04, 5.123, -12.109], [-7.34, 4.197, -11.894], [-10.88, 3.906, -11.781], [-4.515, 3.986, -11.742], [-1.502, 4.057, -11.693], [-7.693, 0.276, -10.901], [-10.645, 0.02, -10.645], [-4.541, 0.089, -10.706], [-3.042, 6.074, -10.607], [-7.597, 3.382, -10.241], [-10.66, 3.316, -10.066], [-9.111, 2.377, -9.974], [-6.111, 2.326, -9.945], [-4.562, 3.26, -9.996], [-1.504, 3.276, -9.963], [-12.156, 2.282, -9.793], [-3.027, 2.31, -9.788], [-6.141, 0.413, -9.688], [-9.114, 0.456, -9.571], [-12.155, 0.388, -9.511], [-3.053, 0.401, -9.519], [-7.64, 4.7, -8.908], [-10.623, 4.684, -8.819], [-4.578, 4.648, -8.772], [-1.507, 4.654, -8.739], [-7.608, 0.617, -8.187], [-10.62, 0.62, -8.11], [-4.561, 0.609, -8.124], [-1.524, 0.598, -8.086], [-9.115, 4.854, -7.457], [-6.088, 4.871, -7.424], [-12.141, 4.874, -7.389], [-3.042, 4.862, -7.368], [-9.115, 2.934, -7.139], [-6.08, 2.939, -7.135], [-12.154, 2.951, -7.072], [-3.04, 2.945, -7.066], [-7.596, 1.936, -6.842], [-10.634, 1.95, -6.802], [-4.563, 1.933, -6.81], [-1.519, 1.941, -6.791], [-1.513, 5.241, -6.238], [-10.615, 5.217, -6.259], [-7.608, 5.198, -6.278], [-4.572, 5.223, -6.246], [-10.63, 1.496, -5.024], [-7.595, 1.502, -5.047], [-4.563, 1.492, -5.026], [-1.519, 1.488, -5.016], [-1.519, 4.751, -4.484], [-10.634, 4.751, -4.484], [-7.596, 4.751, -4.484], [-4.557, 4.751, -4.484], [-12.153, 3.757, -4.196], [-9.115, 3.757, -4.196], [-6.076, 3.757, -4.196], [-3.038, 3.757, -4.196], [-12.153, 1.848, -3.866], [-9.115, 1.848, -3.866], [-6.076, 1.848, -3.866], [-3.038, 1.848, -3.866], [-1.519, 6.085, -3.178], [-10.634, 6.085, -3.178], [-7.596, 6.085, -3.178], [-4.557, 6.085, -3.178], [-10.634, 2.013, -2.462], [-7.596, 2.013, -2.462], [-4.557, 2.013, -2.462], [-1.519, 2.013, -2.462], [-10.634, 0.123, -1.775], [-7.596, 0.123, -1.775], [-4.557, 0.123, -1.775], [-1.519, 0.123, -1.775], [-12.153, 4.341, -1.445], [-9.115, 4.341, -1.445], [-6.076, 4.341, -1.445], [-3.038, 4.341, -1.445], [-10.634, 3.348, -1.156], [-7.596, 3.348, -1.156], [-4.557, 3.348, -1.156], [-1.519, 3.348, -1.156], [-12.153, 0.476, -0.616], [-9.115, 0.476, -0.616], [-6.076, 0.476, -0.616], [-3.038, 0.476, -0.616], [-10.634, 2.88, 0.616], [-7.596, 2.88, 0.616], [-4.557, 2.88, 0.616], [-1.519, 2.88, 0.616], [-12.153, 0.008, 1.156], [-9.115, 0.008, 1.156], [-6.076, 0.008, 1.156], [-3.038, 0.008, 1.156], [-12.153, 5.143, 1.445], [-9.115, 5.143, 1.445], [-6.076, 5.143, 1.445], [-3.038, 5.143, 1.445], [-12.153, 3.233, 1.775], [-9.115, 3.233, 1.775], [-6.076, 3.233, 1.775], [-3.038, 3.233, 1.775], [-12.153, 1.343, 2.462], [-9.115, 1.343, 2.462], [-6.076, 1.343, 2.462], [-3.038, 1.343, 2.462], [-10.634, 3.399, 3.178], [-7.596, 3.399, 3.178], [-4.557, 3.399, 3.178], [-1.519, 3.399, 3.178], [-10.634, 1.509, 3.866], [-7.596, 1.509, 3.866], [-4.557, 1.509, 3.866], [-1.519, 1.509, 3.866], [-12.153, 5.727, 4.196], [-9.115, 5.727, 4.196], [-6.076, 5.727, 4.196], [-3.038, 5.727, 4.196], [-10.634, 4.734, 4.484], [-7.596, 4.734, 4.484], [-4.557, 4.734, 4.484], [-1.519, 4.734, 4.484], [-12.152, 1.868, 5.021], [-9.112, 1.87, 5.019], [-6.074, 1.856, 5.032], [-3.04, 1.856, 5.04], [-10.633, 4.255, 6.246], [-7.577, 4.289, 6.263], [-4.551, 4.285, 6.272], [-1.534, 4.25, 6.247], [-9.114, 1.422, 6.794], [-12.147, 1.424, 6.799], [-6.068, 1.405, 6.813], [-3.028, 1.41, 6.828], [-10.631, 0.409, 7.072], [-1.506, 0.417, 7.101], [-7.597, 0.416, 7.099], [-4.545, 0.418, 7.139], [-12.165, 4.611, 7.381], [-9.102, 4.627, 7.392], [-3.04, 4.628, 7.431], [-6.058, 4.626, 7.445], [-9.099, 2.761, 8.094], [-6.061, 2.74, 8.115], [-12.171, 2.751, 8.112], [-3.04, 2.732, 8.166], [-10.628, 4.84, 8.765], [-1.53, 4.81, 8.778], [-7.562, 4.818, 8.837], [-4.518, 4.767, 8.877], [-7.539, 2.934, 9.519], [-10.612, 3.001, 9.536], [-1.517, 2.932, 9.575], [-4.487, 2.867, 9.589], [-10.664, 1.112, 9.765], [-9.14, 0.12, 9.956], [-1.595, 0.993, 9.87], [-0.026, 0.101, 9.966], [-7.582, 1.04, 9.868], [-4.565, 0.963, 9.984], [-7.624, 6.118, 10.174], [-4.586, 6.052, 10.23], [-9.063, 3.325, 10.646], [-12.132, 3.393, 10.655], [-6.014, 3.173, 10.695], [-2.961, 3.165, 10.852], [-1.403, 5.558, 11.656], [-10.838, 5.745, 11.726], [-7.941, 5.462, 11.9], [-5.01, 5.283, 11.894], [-12.133, 4.484, 12.083], [-8.794, 3.833, 12.347], [-5.673, 3.608, 12.388], [-2.625, 2.867, 12.634], [-1.839, 1.211, 12.656], [-9.209, 0.973, 12.955], [-0.471, 0.156, 13.176], [-6.313, 0.457, 13.311], [-3.241, 0.232, 13.319], [-10.92, 2.877, 13.793], [-7.348, 2.595, 13.892], [-4.644, 2.088, 14.097], [-13.129, 4.13, 14.356], [-3.524, 4.406, 14.476], [-10.806, 0.519, 14.678], [-8.129, 0.413, 14.933], [-5.874, 4.048, 15.385], [-8.56, 4.334, 15.286], [-2.411, 2.478, 15.776], [-3.364, 0.184, 15.701], [-2.339, 6.148, 15.881], [-11.102, 4.731, 15.831], [-9.539, 2.203, 16.099], [-12.048, 2.324, 15.937], [-5.861, 0.277, 15.937], [-3.73, 4.499, 17.116], [-7.223, 2.423, 16.706], [-10.842, 0.48, 17.283], [-13.229, 4.161, 17.094], [-4.624, 2.154, 16.882], [-9.676, 6.149, 17.28], [-12.092, 2.409, 18.459], [-3.453, 0.328, 18.134], [-8.565, 4.242, 18.186], [-2.077, 5.702, 18.663], [-5.786, 3.707, 18.395], [-9.082, 1.593, 18.835], [-2.766, 2.943, 18.776], [-6.277, 0.98, 18.605], [-11.329, 5.019, 18.876], [-1.59, 1.22, 20.144], [-6.768, 5.304, 19.913], [-10.246, 3.246, 20.222], [-11.121, 0.84, 20.055], [-4.067, 4.906, 19.816], [-7.704, 3.048, 20.194]]}}, {"contact_face": "(11-1)", "contact_strains_percent": [0.2, -5.0], "area_angstrom2": 37.2, "formula": "Al22Cu20Ga32O55", "electron_barrier_eV": 0.2, "hole_barrier_eV": 3.99, "interface_energy_J_per_m2": -2.96, "rough_electron_barriers_at_the_semiconductors_upper_and_lower_faces_from_the_field_in_its_middle_eV": [0.02, 0.37], "k_mesh": [4, 4, 1], "largest_force_eV_per_angstrom": 0.043, "relaxation_settled": true, "thickest_mixed_layer_angstrom": 0.8, "contact_atoms": 42, "contact_atoms_over_3.6_angstrom_from_the_semiconductors": 25, "structure_from_the_learned_potential": {"lattice_angstrom": [[-6.077, 0.0, 0.0], [1.519, -6.128, 0.0], [0.859, -1.692, 40.017]], "species": ["Al", "Al", "Cu", "Cu", "Cu", "Cu", "Cu", "Al", "O", "Al", "Al", "O", "O", "O", "O", "Ga", "Ga", "O", "O", "Ga", "Ga", "O", "O", "O", "O", "Ga", "Ga", "O", "O", "Ga", "Ga", "O", "O", "O", "O", "Ga", "Ga", "O", "O", "Ga", "Ga", "O", "O", "O", "O", "Ga", "Ga", "O", "O", "Ga", "Ga", "O", "O", "O", "O", "Ga", "Ga", "O", "O", "Ga", "Ga", "O", "O", "O", "O", "Ga", "Ga", "O", "O", "Ga", "Ga", "O", "O", "O", "O", "Ga", "Ga", "O", "O", "Ga", "Ga", "O", "O", "O", "O", "Ga", "Ga", "O", "O", "Ga", "Ga", "O", "O", "O", "O", "Al", "Al", "Al", "O", "O", "Al", "Cu", "Cu", "Cu", "Cu", "Al", "Al", "Cu", "Al", "Al", "Cu", "Al", "Cu", "Al", "Cu", "Cu", "Al", "Cu", "Al", "Al", "Cu", "Al", "Cu", "Al", "Cu", "Cu", "Al", "Cu", "Al"], "cartesian_positions_angstrom": [[-3.131, -3.86, -15.613], [-0.978, -1.37, -15.595], [-1.18, -5.648, -15.545], [-5.064, -2.63, -14.758], [-4.859, -0.165, -14.601], [-1.17, -3.442, -14.365], [-2.942, -1.658, -14.206], [0.732, -4.932, -14.169], [1.408, -6.002, -12.922], [-4.693, -0.92, -12.139], [-1.383, -0.941, -12.058], [-3.023, -1.812, -11.87], [0.009, -2.037, -11.704], [-3.034, -6.056, -10.695], [-0.015, -6.036, -10.654], [-3.035, -2.764, -10.157], [0.007, -2.853, -10.025], [-4.524, -3.802, -10.019], [-1.543, -3.8, -10.017], [-1.535, -5.702, -9.526], [-4.548, -5.694, -9.523], [-3.042, -1.466, -8.834], [-0.0, -1.466, -8.801], [-3.039, -5.511, -8.142], [0.002, -5.497, -8.139], [-1.518, -1.28, -7.408], [-4.56, -1.285, -7.403], [-4.561, -3.209, -7.168], [-1.517, -3.206, -7.168], [-3.038, -4.186, -6.806], [-0.002, -4.192, -6.792], [-0.001, -0.912, -6.266], [-3.038, -0.921, -6.274], [-3.038, -4.641, -5.044], [-0.001, -4.649, -5.035], [0.0, -1.377, -4.484], [-3.038, -1.377, -4.484], [-4.557, -2.371, -4.196], [-1.519, -2.371, -4.196], [-4.557, -4.28, -3.866], [-1.519, -4.28, -3.866], [0.0, -0.043, -3.178], [-3.038, -0.043, -3.178], [-3.038, -4.115, -2.462], [0.0, -4.115, -2.462], [-3.038, -6.005, -1.775], [0.0, -6.005, -1.775], [-4.557, -1.787, -1.445], [-1.519, -1.787, -1.445], [-3.038, -2.78, -1.156], [0.0, -2.78, -1.156], [-4.557, -5.652, -0.616], [-1.519, -5.652, -0.616], [-3.038, -3.248, 0.616], [0.0, -3.248, 0.616], [-4.557, -6.119, 1.156], [-1.519, -6.119, 1.156], [-4.557, -0.985, 1.445], [-1.519, -0.985, 1.445], [-4.557, -2.894, 1.775], [-1.519, -2.894, 1.775], [-4.557, -4.785, 2.462], [-1.519, -4.785, 2.462], [-3.038, -2.729, 3.178], [0.0, -2.729, 3.178], [-3.038, -4.619, 3.866], [0.0, -4.619, 3.866], [-4.557, -0.401, 4.196], [-1.519, -0.401, 4.196], [-3.038, -1.394, 4.484], [0.0, -1.394, 4.484], [-4.557, -4.257, 5.05], [-1.519, -4.261, 5.055], [-3.039, -1.872, 6.265], [0.001, -1.874, 6.265], [-4.556, -4.703, 6.813], [-1.516, -4.709, 6.819], [0.004, -5.714, 7.159], [-3.038, -5.705, 7.172], [-1.52, -1.517, 7.383], [-4.557, -1.514, 7.39], [-1.521, -3.378, 8.167], [-4.554, -3.384, 8.166], [0.017, -1.329, 8.815], [-3.052, -1.334, 8.822], [-3.03, -3.163, 9.577], [-0.002, -3.157, 9.584], [-0.02, -5.061, 9.866], [-3.02, -5.068, 9.927], [-4.565, -6.028, 9.954], [-1.513, -6.07, 10.006], [-1.518, -2.754, 10.788], [-4.547, -2.992, 10.822], [-0.011, -0.624, 11.691], [-3.041, -0.656, 11.743], [-1.508, -1.581, 12.13], [-4.57, -3.554, 12.494], [-4.576, -0.332, 12.645], [0.067, -4.504, 12.811], [-3.087, -4.595, 12.798], [-1.473, -4.178, 13.602], [0.413, -5.977, 14.07], [-5.226, -1.783, 14.457], [-1.496, -2.128, 14.728], [-3.279, -0.423, 15.014], [-3.718, -5.28, 15.189], [-3.504, -2.55, 16.115], [-1.668, -4.308, 16.133], [-1.326, -0.216, 16.442], [-0.058, -2.613, 16.932], [-4.326, -4.48, 17.395], [-3.964, -0.121, 17.524], [-0.449, -4.951, 18.421], [-2.33, -3.536, 18.484], [-0.096, -0.577, 18.539], [-4.299, -2.256, 18.664], [-2.274, -0.911, 19.654], [-0.424, -2.716, 19.756], [-4.57, -4.634, 19.94], [-4.991, -0.969, 20.722], [-3.074, -2.856, 20.863], [-1.234, -4.643, 20.973], [0.781, -3.351, 21.96], [-1.126, -1.962, 22.091], [-3.394, -5.039, 22.125], [-3.052, -0.588, 22.209], [0.456, -5.448, 23.147], [-5.277, -1.098, 23.335], [-3.27, -2.961, 23.423]]}, "structure_relaxed_in_r2scan": {"lattice_angstrom": [[-6.077, 0.0, 0.0], [1.519, -6.128, 0.0], [0.787, -1.707, 39.979]], "species": ["Al", "Al", "Cu", "Cu", "Cu", "Cu", "Cu", "Al", "O", "Al", "Al", "O", "O", "O", "O", "Ga", "Ga", "O", "O", "Ga", "Ga", "O", "O", "O", "O", "Ga", "Ga", "O", "O", "Ga", "Ga", "O", "O", "O", "O", "Ga", "Ga", "O", "O", "Ga", "Ga", "O", "O", "O", "O", "Ga", "Ga", "O", "O", "Ga", "Ga", "O", "O", "O", "O", "Ga", "Ga", "O", "O", "Ga", "Ga", "O", "O", "O", "O", "Ga", "Ga", "O", "O", "Ga", "Ga", "O", "O", "O", "O", "Ga", "Ga", "O", "O", "Ga", "Ga", "O", "O", "O", "O", "Ga", "Ga", "O", "O", "Ga", "Ga", "O", "O", "O", "O", "Al", "Al", "Al", "O", "O", "Al", "Cu", "Cu", "Cu", "Cu", "Al", "Al", "Cu", "Al", "Al", "Cu", "Al", "Cu", "Al", "Cu", "Cu", "Al", "Cu", "Al", "Al", "Cu", "Al", "Cu", "Al", "Cu", "Cu", "Al", "Cu", "Al"], "cartesian_positions_angstrom": [[-3.092, -3.851, -15.631], [-0.951, -1.383, -15.61], [-1.147, -5.633, -15.541], [-5.032, -2.592, -14.723], [-4.823, -0.151, -14.593], [-1.148, -3.452, -14.345], [-2.922, -1.643, -14.252], [0.782, -4.909, -14.212], [1.38, -5.966, -12.904], [-4.682, -0.902, -12.173], [-1.396, -0.912, -12.08], [-3.016, -1.798, -11.793], [-0.001, -2.005, -11.69], [-3.042, -6.052, -10.682], [-0.018, -6.03, -10.632], [-3.036, -2.752, -10.157], [0.002, -2.835, -10.048], [-4.529, -3.783, -9.957], [-1.546, -3.788, -9.958], [-1.542, -5.699, -9.54], [-4.551, -5.686, -9.54], [-3.045, -1.461, -8.797], [-0.003, -1.464, -8.779], [-3.041, -5.505, -8.122], [0.0, -5.493, -8.115], [-1.521, -1.262, -7.418], [-4.561, -1.271, -7.412], [-4.562, -3.191, -7.107], [-1.519, -3.188, -7.11], [-3.039, -4.178, -6.808], [-0.003, -4.182, -6.794], [-0.002, -0.904, -6.25], [-3.04, -0.908, -6.255], [-3.038, -4.63, -5.027], [-0.001, -4.634, -5.019], [0.0, -1.377, -4.484], [-3.038, -1.377, -4.484], [-4.557, -2.371, -4.196], [-1.519, -2.371, -4.196], [-4.557, -4.28, -3.866], [-1.519, -4.28, -3.866], [0.0, -0.043, -3.178], [-3.038, -0.043, -3.178], [-3.038, -4.115, -2.462], [0.0, -4.115, -2.462], [-3.038, -6.005, -1.775], [0.0, -6.005, -1.775], [-4.557, -1.787, -1.445], [-1.519, -1.787, -1.445], [-3.038, -2.78, -1.156], [0.0, -2.78, -1.156], [-4.557, -5.652, -0.616], [-1.519, -5.652, -0.616], [-3.038, -3.248, 0.616], [0.0, -3.248, 0.616], [-4.557, -6.119, 1.156], [-1.519, -6.119, 1.156], [-4.557, -0.985, 1.445], [-1.519, -0.985, 1.445], [-4.557, -2.894, 1.775], [-1.519, -2.894, 1.775], [-4.557, -4.785, 2.462], [-1.519, -4.785, 2.462], [-3.038, -2.729, 3.178], [0.0, -2.729, 3.178], [-3.038, -4.619, 3.866], [0.0, -4.619, 3.866], [-4.557, -0.401, 4.196], [-1.519, -0.401, 4.196], [-3.038, -1.394, 4.484], [0.0, -1.394, 4.484], [-4.558, -4.269, 5.031], [-1.519, -4.271, 5.035], [-3.037, -1.88, 6.248], [0.0, -1.881, 6.248], [-4.558, -4.716, 6.812], [-1.517, -4.719, 6.818], [0.002, -5.733, 7.094], [-3.039, -5.724, 7.102], [-1.518, -1.531, 7.396], [-4.557, -1.528, 7.397], [-1.521, -3.384, 8.136], [-4.556, -3.389, 8.13], [0.019, -1.328, 8.791], [-3.055, -1.34, 8.792], [-3.031, -3.177, 9.588], [0.002, -3.168, 9.597], [-0.024, -5.086, 9.798], [-3.018, -5.093, 9.845], [-4.567, -6.042, 9.984], [-1.514, -6.09, 10.022], [-1.517, -2.742, 10.736], [-4.547, -3.036, 10.783], [-0.008, -0.661, 11.678], [-3.051, -0.692, 11.719], [-1.512, -1.62, 12.168], [-4.566, -3.518, 12.531], [-4.576, -0.37, 12.677], [0.065, -4.517, 12.751], [-3.07, -4.612, 12.728], [-1.473, -4.172, 13.551], [0.442, -5.948, 14.073], [-5.14, -1.852, 14.456], [-1.459, -2.126, 14.722], [-3.242, -0.407, 14.988], [-3.673, -5.259, 15.168], [-3.461, -2.551, 16.108], [-1.604, -4.292, 16.108], [-1.304, -0.214, 16.426], [-0.037, -2.602, 16.882], [-4.346, -4.484, 17.371], [-3.988, -0.108, 17.491], [-0.473, -4.958, 18.382], [-2.342, -3.544, 18.484], [-0.104, -0.57, 18.534], [-4.309, -2.25, 18.641], [-2.303, -0.914, 19.625], [-0.438, -2.7, 19.726], [-4.577, -4.631, 19.902], [-5.003, -0.995, 20.707], [-3.113, -2.868, 20.847], [-1.267, -4.64, 20.913], [0.736, -3.384, 21.914], [-1.149, -1.958, 22.07], [-3.416, -5.055, 22.078], [-3.062, -0.575, 22.148], [0.451, -5.46, 23.138], [-5.267, -1.116, 23.315], [-3.297, -2.971, 23.381]]}}, {"contact_face": "(001)", "contact_strains_percent": [3.5, -1.6], "area_angstrom2": 74.5, "formula": "Al46Cu42Ga66O105", "electron_barrier_eV": -0.08, "hole_barrier_eV": 4.26, "interface_energy_J_per_m2": -1.28, "k_mesh": [4, 2, 1], "largest_force_eV_per_angstrom": 0.027, "relaxation_settled": true, "thickest_mixed_layer_angstrom": 1.6, "contact_atoms": 88, "contact_atoms_over_3.6_angstrom_from_the_semiconductors": 55, "structure_from_the_learned_potential": {"lattice_angstrom": [[-1.519, 6.128, 0.0], [-12.153, 0.0, 0.0], [-3.787, -1.797, 41.233]], "species": ["Cu", "Cu", "Cu", "Cu", "Cu", "Cu", "Al", "Al", "Al", "Cu", "Cu", "Cu", "Cu", "Cu", "Cu", "Al", "Al", "Ga", "Al", "Al", "Al", "Al", "Al", "O", "O", "O", "O", "O", "O", "O", "O", "Ga", "Ga", "O", "Ga", "O", "O", "O", "Ga", "Ga", "Ga", "Ga", "Ga", "O", "O", "O", "O", "O", "O", "O", "O", "Ga", "Ga", "Ga", "Ga", "O", "O", "O", "O", "Ga", "Ga", "Ga", "Ga", "O", "O", "O", "O", "O", "O", "O", "O", "Ga", "Ga", "Ga", "Ga", "O", "O", "O", "O", "Ga", "Ga", "Ga", "Ga", "O", "O", "O", "O", "O", "O", "O", "O", "Ga", "Ga", "Ga", "Ga", "O", "O", "O", "O", "Ga", "Ga", "Ga", "Ga", "O", "O", "O", "O", "O", "O", "O", "O", "Ga", "Ga", "Ga", "Ga", "O", "O", "O", "O", "Ga", "Ga", "Ga", "Ga", "O", "O", "O", "O", "O", "O", "O", "O", "Ga", "Ga", "Ga", "Ga", "O", "O", "O", "O", "Ga", "Ga", "Ga", "Ga", "O", "O", "O", "O", "O", "O", "O", "O", "Ga", "Ga", "Ga", "Ga", "O", "O", "O", "O", "Ga", "Ga", "Ga", "Ga", "O", "O", "O", "O", "O", "O", "O", "O", "Ga", "Ga", "Ga", "Ga", "O", "Ga", "O", "O", "O", "Ga", "Ga", "Ga", "O", "O", "O", "O", "O", "O", "O", "O", "Al", "Al", "Al", "Al", "Al", "O", "Ga", "Al", "Cu", "Cu", "Cu", "Al", "Cu", "Cu", "Cu", "Al", "Al", "Cu", "Cu", "Cu", "Cu", "Cu", "Cu", "Al", "Al", "Al", "Al", "Al", "Al", "Cu", "Cu", "Cu", "Al", "Al", "Al", "Al", "Al", "Al", "Cu", "Cu", "Cu", "Cu", "Cu", "Cu", "Al", "Al", "Al", "Cu", "Cu", "Cu", "Cu", "Cu", "Cu", "Al", "Al", "Al", "Al", "Al", "Al", "Cu", "Cu", "Cu", "Al", "Al", "Al", "Al", "Al", "Al"], "cartesian_positions_angstrom": [[-8.133, 1.518, -16.351], [-4.596, 3.603, -16.338], [-13.231, 5.681, -16.192], [-3.219, 1.436, -15.565], [-11.903, 3.566, -15.406], [-8.263, 5.518, -15.414], [-9.177, 3.251, -15.007], [-5.774, 5.325, -15.019], [-0.639, 1.278, -14.751], [-6.597, 2.96, -14.832], [-3.242, 5.192, -14.763], [-10.337, 0.938, -14.462], [-10.444, 5.155, -14.179], [-1.867, 3.251, -14.01], [-5.368, 0.988, -13.899], [-7.849, 1.144, -13.82], [-4.416, 3.242, -13.654], [-2.929, 1.076, -13.208], [-11.069, 2.849, -13.208], [-12.11, 5.387, -12.25], [-3.061, 5.252, -12.194], [-6.135, 5.281, -12.156], [-9.135, 5.103, -12.117], [-4.598, 4.137, -11.888], [-1.458, 4.364, -11.889], [-7.596, 4.237, -11.793], [-10.722, 3.992, -11.723], [-10.6, 0.132, -10.731], [-7.635, 0.01, -10.688], [-1.524, -0.005, -10.658], [-4.556, 0.031, -10.632], [-1.509, 3.393, -10.206], [-7.58, 3.351, -10.115], [-3.013, 2.347, -10.119], [-4.559, 3.309, -10.103], [-6.082, 2.31, -10.056], [-12.198, 2.299, -10.064], [-9.089, 2.326, -10.023], [-10.652, 3.248, -9.94], [-12.156, 0.407, -9.536], [-6.091, 0.414, -9.518], [-9.111, 0.43, -9.522], [-3.032, 0.435, -9.514], [-1.49, 4.66, -8.856], [-4.56, 4.643, -8.834], [-7.603, 4.659, -8.809], [-10.649, 4.666, -8.796], [-10.638, 0.636, -8.169], [-7.596, 0.622, -8.152], [-4.547, 0.63, -8.146], [-1.523, 0.609, -8.151], [-3.042, 4.833, -7.416], [-6.075, 4.843, -7.407], [-12.156, 4.84, -7.402], [-9.112, 4.848, -7.387], [-3.035, 2.912, -7.209], [-12.145, 2.909, -7.2], [-6.079, 2.916, -7.192], [-9.124, 2.917, -7.186], [-1.518, 1.937, -6.811], [-7.597, 1.945, -6.804], [-4.557, 1.945, -6.8], [-10.635, 1.928, -6.791], [-1.521, 5.199, -6.286], [-10.639, 5.218, -6.272], [-7.593, 5.212, -6.273], [-4.555, 5.198, -6.28], [-10.636, 1.47, -5.042], [-7.598, 1.482, -5.05], [-4.556, 1.483, -5.048], [-1.518, 1.485, -5.054], [-1.519, 4.751, -4.484], [-10.634, 4.751, -4.484], [-7.596, 4.751, -4.484], [-4.557, 4.751, -4.484], [-12.153, 3.757, -4.196], [-9.115, 3.757, -4.196], [-6.076, 3.757, -4.196], [-3.038, 3.757, -4.196], [-12.153, 1.848, -3.866], [-9.115, 1.848, -3.866], [-6.076, 1.848, -3.866], [-3.038, 1.848, -3.866], [-1.519, 6.085, -3.178], [-10.634, 6.085, -3.178], [-7.596, 6.085, -3.178], [-4.557, 6.085, -3.178], [-10.634, 2.013, -2.462], [-7.596, 2.013, -2.462], [-4.557, 2.013, -2.462], [-1.519, 2.013, -2.462], [-10.634, 0.123, -1.775], [-7.596, 0.123, -1.775], [-4.557, 0.123, -1.775], [-1.519, 0.123, -1.775], [-12.153, 4.341, -1.445], [-9.115, 4.341, -1.445], [-6.076, 4.341, -1.445], [-3.038, 4.341, -1.445], [-10.634, 3.348, -1.156], [-7.596, 3.348, -1.156], [-4.557, 3.348, -1.156], [-1.519, 3.348, -1.156], [-12.153, 0.476, -0.616], [-9.115, 0.476, -0.616], [-6.076, 0.476, -0.616], [-3.038, 0.476, -0.616], [-10.634, 2.88, 0.616], [-7.596, 2.88, 0.616], [-4.557, 2.88, 0.616], [-1.519, 2.88, 0.616], [-12.153, 0.008, 1.156], [-9.115, 0.008, 1.156], [-6.076, 0.008, 1.156], [-3.038, 0.008, 1.156], [-12.153, 5.143, 1.445], [-9.115, 5.143, 1.445], [-6.076, 5.143, 1.445], [-3.038, 5.143, 1.445], [-12.153, 3.233, 1.775], [-9.115, 3.233, 1.775], [-6.076, 3.233, 1.775], [-3.038, 3.233, 1.775], [-12.153, 1.343, 2.462], [-9.115, 1.343, 2.462], [-6.076, 1.343, 2.462], [-3.038, 1.343, 2.462], [-10.634, 3.399, 3.178], [-7.596, 3.399, 3.178], [-4.557, 3.399, 3.178], [-1.519, 3.399, 3.178], [-10.634, 1.509, 3.866], [-7.596, 1.509, 3.866], [-4.557, 1.509, 3.866], [-1.519, 1.509, 3.866], [-12.153, 5.727, 4.196], [-9.115, 5.727, 4.196], [-6.076, 5.727, 4.196], [-3.038, 5.727, 4.196], [-10.634, 4.734, 4.484], [-7.596, 4.734, 4.484], [-4.557, 4.734, 4.484], [-1.519, 4.734, 4.484], [-12.156, 1.867, 5.057], [-9.116, 1.868, 5.049], [-6.074, 1.888, 5.04], [-3.036, 1.876, 5.056], [-10.647, 4.271, 6.27], [-7.594, 4.251, 6.258], [-4.546, 4.272, 6.279], [-1.519, 4.287, 6.287], [-6.073, 1.421, 6.788], [-9.115, 1.4, 6.803], [-12.154, 1.42, 6.818], [-3.036, 1.432, 6.819], [-4.556, 0.433, 7.159], [-7.584, 0.42, 7.157], [-10.638, 0.433, 7.204], [-1.525, 0.44, 7.215], [-6.076, 4.63, 7.378], [-9.12, 4.618, 7.375], [-3.034, 4.642, 7.415], [-12.152, 4.634, 7.42], [-9.128, 2.738, 8.127], [-6.071, 2.733, 8.146], [-12.161, 2.734, 8.171], [-3.022, 2.752, 8.18], [-7.567, 4.797, 8.772], [-10.638, 4.816, 8.818], [-4.579, 4.801, 8.848], [-1.527, 4.838, 8.868], [-7.598, 2.928, 9.49], [-10.621, 2.942, 9.538], [-4.555, 2.948, 9.554], [-1.531, 2.957, 9.574], [-4.528, 1.048, 9.904], [-6.08, 0.095, 9.906], [-7.634, 1.037, 9.905], [-10.614, 1.05, 10.073], [-1.521, 1.054, 10.079], [-3.033, 0.038, 10.076], [-12.141, 0.072, 10.106], [-10.635, 6.138, 10.116], [-9.063, 3.324, 10.664], [-12.159, 3.288, 10.71], [-6.099, 3.108, 10.768], [-3.068, 3.365, 10.762], [-7.634, 5.575, 11.656], [-10.553, 5.232, 11.771], [-4.64, 5.435, 11.833], [-1.478, 5.334, 11.867], [-8.967, 4.387, 12.065], [-3.146, 4.387, 12.187], [-12.018, 4.248, 12.17], [-6.133, 2.608, 12.441], [-6.2, 5.901, 12.723], [-4.686, 1.606, 12.782], [-8.596, 1.975, 13.622], [-1.536, 6.153, 13.621], [-11.068, 2.2, 13.798], [-7.444, 4.091, 14.047], [-3.966, 5.89, 14.218], [-3.809, 1.904, 14.423], [-2.606, 3.978, 14.604], [-9.891, 0.197, 14.687], [-6.383, 2.132, 14.952], [-12.262, 3.975, 14.826], [-8.769, 5.987, 14.937], [-1.213, 1.725, 15.147], [-9.713, 3.773, 15.255], [-6.19, 5.799, 15.308], [-4.772, 3.619, 16.118], [-13.471, 5.684, 16.185], [-8.464, 1.612, 16.263], [-11.016, 1.923, 16.416], [-3.851, 5.895, 16.592], [-7.384, 3.862, 16.561], [-10.844, 5.383, 16.893], [-2.211, 3.311, 16.885], [-5.627, 1.283, 16.993], [-0.871, 1.315, 17.766], [-5.913, 5.368, 17.824], [-9.482, 3.353, 17.811], [-4.539, 3.339, 18.57], [-8.086, 1.293, 18.594], [-13.186, 5.372, 18.571], [-2.923, 0.771, 19.15], [-7.98, 4.848, 19.132], [-11.543, 2.806, 19.094], [-1.939, 3.047, 19.322], [-5.47, 0.994, 19.386], [-10.551, 5.088, 19.318], [-0.598, 0.935, 20.269], [-5.637, 5.0, 20.31], [-9.217, 2.981, 20.274], [-3.059, 4.773, 20.56], [-6.604, 2.729, 20.587], [-10.16, 0.687, 20.537], [-4.014, 2.494, 20.863], [-7.559, 0.44, 20.847], [-12.619, 4.519, 20.827], [-2.653, 0.35, 21.84], [-7.74, 4.466, 21.776], [-11.282, 2.405, 21.782], [-1.691, 2.643, 21.989], [-5.212, 0.6, 22.014], [-10.3, 4.697, 21.992], [-1.588, 6.195, 22.525], [-5.067, 4.164, 22.598], [-8.673, 2.129, 22.513], [-3.747, 2.084, 23.347], [-8.805, 6.213, 23.302], [-12.355, 4.141, 23.297], [-7.423, 4.128, 24.171], [-10.99, 2.089, 24.191], [-3.909, 6.166, 24.317], [-5.82, 1.61, 24.668], [-10.861, 5.602, 24.652], [-2.283, 3.61, 24.592]]}, "structure_relaxed_in_r2scan": {"lattice_angstrom": [[-1.519, 6.128, 0.0], [-12.153, 0.0, 0.0], [-3.767, -1.9, 41.301]], "species": ["Cu", "Cu", "Cu", "Cu", "Cu", "Cu", "Al", "Al", "Al", "Cu", "Cu", "Cu", "Cu", "Cu", "Cu", "Al", "Al", "Ga", "Al", "Al", "Al", "Al", "Al", "O", "O", "O", "O", "O", "O", "O", "O", "Ga", "Ga", "O", "Ga", "O", "O", "O", "Ga", "Ga", "Ga", "Ga", "Ga", "O", "O", "O", "O", "O", "O", "O", "O", "Ga", "Ga", "Ga", "Ga", "O", "O", "O", "O", "Ga", "Ga", "Ga", "Ga", "O", "O", "O", "O", "O", "O", "O", "O", "Ga", "Ga", "Ga", "Ga", "O", "O", "O", "O", "Ga", "Ga", "Ga", "Ga", "O", "O", "O", "O", "O", "O", "O", "O", "Ga", "Ga", "Ga", "Ga", "O", "O", "O", "O", "Ga", "Ga", "Ga", "Ga", "O", "O", "O", "O", "O", "O", "O", "O", "Ga", "Ga", "Ga", "Ga", "O", "O", "O", "O", "Ga", "Ga", "Ga", "Ga", "O", "O", "O", "O", "O", "O", "O", "O", "Ga", "Ga", "Ga", "Ga", "O", "O", "O", "O", "Ga", "Ga", "Ga", "Ga", "O", "O", "O", "O", "O", "O", "O", "O", "Ga", "Ga", "Ga", "Ga", "O", "O", "O", "O", "Ga", "Ga", "Ga", "Ga", "O", "O", "O", "O", "O", "O", "O", "O", "Ga", "Ga", "Ga", "Ga", "O", "Ga", "O", "O", "O", "Ga", "Ga", "Ga", "O", "O", "O", "O", "O", "O", "O", "O", "Al", "Al", "Al", "Al", "Al", "O", "Ga", "Al", "Cu", "Cu", "Cu", "Al", "Cu", "Cu", "Cu", "Al", "Al", "Cu", "Cu", "Cu", "Cu", "Cu", "Cu", "Al", "Al", "Al", "Al", "Al", "Al", "Cu", "Cu", "Cu", "Al", "Al", "Al", "Al", "Al", "Al", "Cu", "Cu", "Cu", "Cu", "Cu", "Cu", "Al", "Al", "Al", "Cu", "Cu", "Cu", "Cu", "Cu", "Cu", "Al", "Al", "Al", "Al", "Al", "Al", "Cu", "Cu", "Cu", "Al", "Al", "Al", "Al", "Al", "Al"], "cartesian_positions_angstrom": [[-8.13, 1.582, -16.4], [-4.599, 3.641, -16.401], [-13.254, 5.743, -16.276], [-3.23, 1.475, -15.564], [-11.951, 3.642, -15.425], [-8.26, 5.53, -15.48], [-9.195, 3.29, -15.007], [-5.766, 5.351, -15.032], [-0.622, 1.28, -14.732], [-6.606, 3.004, -14.873], [-3.22, 5.183, -14.802], [-10.325, 0.96, -14.492], [-10.46, 5.166, -14.162], [-1.894, 3.237, -14.057], [-5.386, 1.006, -13.894], [-7.829, 1.137, -13.889], [-4.411, 3.261, -13.688], [-2.918, 1.102, -13.192], [-11.089, 2.891, -13.241], [-12.11, 5.411, -12.298], [-3.074, 5.3, -12.235], [-6.128, 5.341, -12.184], [-9.137, 5.118, -12.152], [-4.614, 4.149, -11.869], [-1.469, 4.402, -11.846], [-7.586, 4.264, -11.766], [-10.698, 3.973, -11.684], [-10.59, 0.122, -10.715], [-7.628, -0.019, -10.656], [-1.522, -0.031, -10.622], [-4.56, 0.024, -10.599], [-1.508, 3.402, -10.233], [-7.581, 3.36, -10.136], [-3.014, 2.363, -10.04], [-4.564, 3.322, -10.145], [-6.084, 2.319, -9.997], [-12.208, 2.304, -9.973], [-9.078, 2.328, -9.933], [-10.649, 3.248, -9.961], [-12.148, 0.396, -9.567], [-6.094, 0.411, -9.539], [-9.107, 0.421, -9.539], [-3.028, 0.44, -9.535], [-1.485, 4.651, -8.822], [-4.563, 4.629, -8.807], [-7.602, 4.648, -8.777], [-10.646, 4.651, -8.762], [-10.634, 0.624, -8.145], [-7.592, 0.611, -8.125], [-4.548, 0.624, -8.118], [-1.528, 0.602, -8.123], [-3.041, 4.838, -7.437], [-6.072, 4.848, -7.426], [-12.157, 4.842, -7.414], [-9.111, 4.848, -7.399], [-3.032, 2.923, -7.132], [-12.146, 2.916, -7.118], [-6.078, 2.925, -7.119], [-9.122, 2.923, -7.103], [-1.518, 1.93, -6.815], [-7.595, 1.938, -6.807], [-4.555, 1.942, -6.804], [-10.634, 1.921, -6.795], [-1.521, 5.203, -6.266], [-10.638, 5.222, -6.251], [-7.592, 5.213, -6.254], [-4.554, 5.197, -6.262], [-10.635, 1.484, -5.02], [-7.596, 1.495, -5.026], [-4.556, 1.497, -5.024], [-1.518, 1.496, -5.029], [-1.519, 4.751, -4.484], [-10.634, 4.751, -4.484], [-7.596, 4.751, -4.484], [-4.557, 4.751, -4.484], [-12.153, 3.757, -4.196], [-9.115, 3.757, -4.196], [-6.076, 3.757, -4.196], [-3.038, 3.757, -4.196], [-12.153, 1.848, -3.866], [-9.115, 1.848, -3.866], [-6.076, 1.848, -3.866], [-3.038, 1.848, -3.866], [-1.519, 6.085, -3.178], [-10.634, 6.085, -3.178], [-7.596, 6.085, -3.178], [-4.557, 6.085, -3.178], [-10.634, 2.013, -2.462], [-7.596, 2.013, -2.462], [-4.557, 2.013, -2.462], [-1.519, 2.013, -2.462], [-10.634, 0.123, -1.775], [-7.596, 0.123, -1.775], [-4.557, 0.123, -1.775], [-1.519, 0.123, -1.775], [-12.153, 4.341, -1.445], [-9.115, 4.341, -1.445], [-6.076, 4.341, -1.445], [-3.038, 4.341, -1.445], [-10.634, 3.348, -1.156], [-7.596, 3.348, -1.156], [-4.557, 3.348, -1.156], [-1.519, 3.348, -1.156], [-12.153, 0.476, -0.616], [-9.115, 0.476, -0.616], [-6.076, 0.476, -0.616], [-3.038, 0.476, -0.616], [-10.634, 2.88, 0.616], [-7.596, 2.88, 0.616], [-4.557, 2.88, 0.616], [-1.519, 2.88, 0.616], [-12.153, 0.008, 1.156], [-9.115, 0.008, 1.156], [-6.076, 0.008, 1.156], [-3.038, 0.008, 1.156], [-12.153, 5.143, 1.445], [-9.115, 5.143, 1.445], [-6.076, 5.143, 1.445], [-3.038, 5.143, 1.445], [-12.153, 3.233, 1.775], [-9.115, 3.233, 1.775], [-6.076, 3.233, 1.775], [-3.038, 3.233, 1.775], [-12.153, 1.343, 2.462], [-9.115, 1.343, 2.462], [-6.076, 1.343, 2.462], [-3.038, 1.343, 2.462], [-10.634, 3.399, 3.178], [-7.596, 3.399, 3.178], [-4.557, 3.399, 3.178], [-1.519, 3.399, 3.178], [-10.634, 1.509, 3.866], [-7.596, 1.509, 3.866], [-4.557, 1.509, 3.866], [-1.519, 1.509, 3.866], [-12.153, 5.727, 4.196], [-9.115, 5.727, 4.196], [-6.076, 5.727, 4.196], [-3.038, 5.727, 4.196], [-10.634, 4.734, 4.484], [-7.596, 4.734, 4.484], [-4.557, 4.734, 4.484], [-1.519, 4.734, 4.484], [-12.156, 1.854, 5.034], [-9.116, 1.857, 5.025], [-6.074, 1.875, 5.016], [-3.036, 1.865, 5.034], [-10.645, 4.268, 6.251], [-7.592, 4.25, 6.24], [-4.541, 4.273, 6.263], [-1.519, 4.288, 6.269], [-6.073, 1.426, 6.788], [-9.113, 1.405, 6.804], [-12.154, 1.426, 6.821], [-3.037, 1.44, 6.823], [-4.554, 0.427, 7.082], [-7.583, 0.413, 7.079], [-10.637, 0.428, 7.132], [-1.526, 0.436, 7.149], [-6.07, 4.627, 7.388], [-9.12, 4.617, 7.386], [-3.029, 4.643, 7.433], [-12.151, 4.632, 7.432], [-9.124, 2.746, 8.1], [-6.071, 2.742, 8.117], [-12.156, 2.746, 8.142], [-3.016, 2.763, 8.157], [-7.564, 4.813, 8.74], [-10.634, 4.827, 8.785], [-4.576, 4.809, 8.826], [-1.52, 4.854, 8.839], [-7.591, 2.935, 9.5], [-10.612, 2.952, 9.56], [-4.547, 2.958, 9.585], [-1.526, 2.966, 9.59], [-4.51, 1.051, 9.817], [-6.069, 0.11, 9.911], [-7.636, 1.032, 9.821], [-10.608, 1.044, 10.0], [-1.512, 1.053, 10.014], [-3.029, 0.036, 10.103], [-12.134, 0.064, 10.146], [-10.626, 6.137, 10.126], [-9.053, 3.35, 10.633], [-12.15, 3.312, 10.678], [-6.1, 3.079, 10.748], [-3.055, 3.392, 10.743], [-7.624, 5.587, 11.617], [-10.543, 5.211, 11.729], [-4.648, 5.417, 11.81], [-1.467, 5.329, 11.846], [-8.945, 4.39, 12.094], [-3.133, 4.377, 12.235], [-11.991, 4.206, 12.209], [-6.146, 2.67, 12.478], [-6.221, 5.907, 12.758], [-4.704, 1.634, 12.742], [-8.627, 1.961, 13.645], [-1.528, 6.177, 13.667], [-11.063, 2.221, 13.783], [-7.457, 4.08, 14.022], [-3.976, 5.976, 14.197], [-3.838, 1.937, 14.416], [-2.663, 4.034, 14.618], [-9.905, 0.188, 14.711], [-6.401, 2.144, 14.97], [-12.294, 3.978, 14.813], [-8.769, 5.997, 14.921], [-1.214, 1.748, 15.157], [-9.71, 3.781, 15.272], [-6.19, 5.792, 15.28], [-4.792, 3.623, 16.131], [-13.492, 5.673, 16.212], [-8.491, 1.629, 16.255], [-11.031, 1.929, 16.392], [-3.863, 5.891, 16.566], [-7.398, 3.882, 16.55], [-10.853, 5.368, 16.902], [-2.249, 3.305, 16.892], [-5.575, 1.281, 16.98], [-0.876, 1.309, 17.755], [-5.907, 5.348, 17.819], [-9.483, 3.335, 17.825], [-4.554, 3.325, 18.599], [-8.072, 1.275, 18.609], [-13.201, 5.343, 18.596], [-2.934, 0.753, 19.157], [-7.978, 4.82, 19.153], [-11.549, 2.783, 19.108], [-1.952, 3.038, 19.312], [-5.486, 0.986, 19.361], [-10.548, 5.076, 19.316], [-0.622, 0.931, 20.255], [-5.661, 5.02, 20.309], [-9.22, 2.962, 20.271], [-3.078, 4.747, 20.582], [-6.592, 2.711, 20.586], [-10.162, 0.66, 20.557], [-4.002, 2.445, 20.897], [-7.55, 0.392, 20.896], [-12.615, 4.48, 20.864], [-2.653, 0.322, 21.891], [-7.724, 4.422, 21.814], [-11.283, 2.367, 21.812], [-1.701, 2.629, 22.015], [-5.226, 0.589, 22.031], [-10.291, 4.659, 22.017], [-1.59, 6.175, 22.534], [-5.076, 4.135, 22.592], [-8.635, 2.097, 22.526], [-3.748, 2.06, 23.39], [-8.796, 6.145, 23.356], [-12.366, 4.104, 23.325], [-7.409, 4.07, 24.202], [-10.957, 2.026, 24.204], [-3.92, 6.117, 24.361], [-5.815, 1.55, 24.713], [-10.85, 5.532, 24.722], [-2.282, 3.568, 24.671]]}}, {"contact_face": "(20-1)", "contact_strains_percent": [3.5, -1.6], "area_angstrom2": 74.5, "formula": "Al36Cu30Ga65O106", "electron_barrier_eV": -0.01, "hole_barrier_eV": 4.2, "interface_energy_J_per_m2": -1.8, "rough_electron_barriers_at_the_semiconductors_upper_and_lower_faces_from_the_field_in_its_middle_eV": [0.15, -0.18], "k_mesh": [4, 2, 1], "largest_force_eV_per_angstrom": 0.236, "relaxation_settled": true, "thickest_mixed_layer_angstrom": 1.2, "contact_atoms": 66, "contact_atoms_over_3.6_angstrom_from_the_semiconductors": 34, "structure_from_the_learned_potential": {"lattice_angstrom": [[-1.519, 6.128, 0.0], [-12.153, 0.0, 0.0], [3.455, -2.659, 36.919]], "species": ["Al", "Al", "Al", "Cu", "Al", "Al", "Cu", "Al", "Cu", "Cu", "Cu", "Cu", "Cu", "Cu", "Cu", "Ga", "Al", "Al", "Al", "Al", "Al", "Al", "O", "O", "O", "O", "O", "O", "O", "O", "Ga", "Ga", "Ga", "O", "O", "O", "O", "Ga", "Ga", "Ga", "Ga", "Ga", "O", "O", "O", "O", "O", "O", "O", "O", "Ga", "Ga", "Ga", "Ga", "O", "O", "O", "O", "Ga", "Ga", "Ga", "Ga", "O", "O", "O", "O", "O", "O", "O", "O", "Ga", "Ga", "Ga", "Ga", "O", "O", "O", "O", "Ga", "Ga", "Ga", "Ga", "O", "O", "O", "O", "O", "O", "O", "O", "Ga", "Ga", "Ga", "Ga", "O", "O", "O", "O", "Ga", "Ga", "Ga", "Ga", "O", "O", "O", "O", "O", "O", "O", "O", "Ga", "Ga", "Ga", "Ga", "O", "O", "O", "O", "Ga", "Ga", "Ga", "Ga", "O", "O", "O", "O", "O", "O", "O", "O", "Ga", "Ga", "Ga", "Ga", "O", "O", "O", "O", "Ga", "Ga", "Ga", "Ga", "O", "O", "O", "O", "O", "O", "O", "O", "Ga", "Ga", "Ga", "Ga", "O", "O", "O", "O", "Ga", "Ga", "Ga", "Ga", "O", "O", "O", "O", "O", "O", "O", "O", "Ga", "Ga", "Ga", "Ga", "O", "O", "Ga", "O", "Ga", "Ga", "O", "Ga", "O", "O", "O", "O", "O", "O", "O", "Al", "Al", "O", "Al", "Al", "O", "O", "Al", "Al", "Al", "Al", "Al", "Cu", "Cu", "Cu", "Cu", "Cu", "Cu", "Al", "Al", "Cu", "Al", "Al", "Cu", "Al", "Cu", "Al", "Cu", "Cu", "Cu", "Cu", "Cu", "Cu", "Al", "Al", "Al", "Al", "Al", "Al", "Al", "Al", "Al", "Cu", "Cu", "Cu", "Cu", "Cu", "Cu"], "cartesian_positions_angstrom": [[-9.479, 5.689, -15.52], [-0.983, 0.016, -15.443], [-9.581, 2.036, -15.558], [-6.975, 1.858, -15.434], [-6.039, 4.142, -15.337], [-13.06, 3.704, -15.42], [-3.484, 3.902, -15.356], [-4.489, 1.639, -15.328], [-10.563, -0.186, -15.197], [-10.765, 3.934, -14.477], [-2.299, 1.999, -14.314], [-8.284, 3.714, -14.283], [-5.861, -0.092, -14.125], [-4.707, 5.844, -14.116], [-11.915, 1.694, -14.089], [-8.111, 1.243, -13.372], [-3.205, 3.854, -12.897], [-10.468, 0.65, -12.522], [-1.446, 0.625, -12.558], [-12.152, 3.504, -12.591], [-6.059, 5.036, -12.136], [-9.141, 5.007, -12.119], [-1.622, 3.908, -11.884], [-4.642, 3.894, -11.803], [-7.589, 4.09, -11.715], [-10.663, 4.051, -11.683], [-1.493, 0.214, -10.834], [-10.625, 0.226, -10.806], [-4.529, -0.021, -10.719], [-9.121, 6.072, -10.674], [-4.592, 3.243, -10.05], [-7.58, 3.275, -10.031], [-1.592, 3.354, -10.064], [-12.188, 2.378, -10.057], [-3.054, 2.282, -9.99], [-6.096, 2.231, -9.959], [-9.112, 2.304, -9.936], [-10.623, 3.317, -9.955], [-12.154, 0.457, -9.585], [-3.031, 0.383, -9.575], [-6.064, 0.343, -9.554], [-9.105, 0.407, -9.538], [-4.515, 4.651, -8.861], [-1.527, 4.725, -8.88], [-7.581, 4.636, -8.783], [-10.673, 4.696, -8.775], [-1.517, 0.621, -8.191], [-10.656, 0.642, -8.178], [-4.542, 0.595, -8.159], [-7.597, 0.606, -8.135], [-3.044, 4.854, -7.418], [-6.074, 4.848, -7.393], [-12.157, 4.872, -7.392], [-9.11, 4.87, -7.367], [-12.162, 2.93, -7.213], [-3.035, 2.923, -7.203], [-6.066, 2.921, -7.18], [-9.12, 2.936, -7.168], [-4.551, 1.923, -6.816], [-1.521, 1.933, -6.822], [-7.594, 1.942, -6.808], [-10.641, 1.948, -6.807], [-1.527, 5.21, -6.285], [-10.644, 5.231, -6.26], [-7.587, 5.226, -6.259], [-4.55, 5.211, -6.28], [-10.64, 1.482, -5.054], [-7.597, 1.487, -5.05], [-4.553, 1.485, -5.053], [-1.517, 1.485, -5.06], [-1.519, 4.751, -4.484], [-10.634, 4.751, -4.484], [-7.596, 4.751, -4.484], [-4.557, 4.751, -4.484], [-12.153, 3.757, -4.196], [-9.115, 3.757, -4.196], [-6.076, 3.757, -4.196], [-3.038, 3.757, -4.196], [-12.153, 1.848, -3.866], [-9.115, 1.848, -3.866], [-6.076, 1.848, -3.866], [-3.038, 1.848, -3.866], [-1.519, 6.085, -3.178], [-10.634, 6.085, -3.178], [-7.596, 6.085, -3.178], [-4.557, 6.085, -3.178], [-10.634, 2.013, -2.462], [-7.596, 2.013, -2.462], [-4.557, 2.013, -2.462], [-1.519, 2.013, -2.462], [-10.634, 0.123, -1.775], [-7.596, 0.123, -1.775], [-4.557, 0.123, -1.775], [-1.519, 0.123, -1.775], [-12.153, 4.341, -1.445], [-9.115, 4.341, -1.445], [-6.076, 4.341, -1.445], [-3.038, 4.341, -1.445], [-10.634, 3.348, -1.156], [-7.596, 3.348, -1.156], [-4.557, 3.348, -1.156], [-1.519, 3.348, -1.156], [-12.153, 0.476, -0.616], [-9.115, 0.476, -0.616], [-6.076, 0.476, -0.616], [-3.038, 0.476, -0.616], [-10.634, 2.88, 0.616], [-7.596, 2.88, 0.616], [-4.557, 2.88, 0.616], [-1.519, 2.88, 0.616], [-12.153, 0.008, 1.156], [-9.115, 0.008, 1.156], [-6.076, 0.008, 1.156], [-3.038, 0.008, 1.156], [-12.153, 5.143, 1.445], [-9.115, 5.143, 1.445], [-6.076, 5.143, 1.445], [-3.038, 5.143, 1.445], [-12.153, 3.233, 1.775], [-9.115, 3.233, 1.775], [-6.076, 3.233, 1.775], [-3.038, 3.233, 1.775], [-12.153, 1.343, 2.462], [-9.115, 1.343, 2.462], [-6.076, 1.343, 2.462], [-3.038, 1.343, 2.462], [-10.634, 3.399, 3.178], [-7.596, 3.399, 3.178], [-4.557, 3.399, 3.178], [-1.519, 3.399, 3.178], [-10.634, 1.509, 3.866], [-7.596, 1.509, 3.866], [-4.557, 1.509, 3.866], [-1.519, 1.509, 3.866], [-12.153, 5.727, 4.196], [-9.115, 5.727, 4.196], [-6.076, 5.727, 4.196], [-3.038, 5.727, 4.196], [-10.634, 4.734, 4.484], [-7.596, 4.734, 4.484], [-4.557, 4.734, 4.484], [-1.519, 4.734, 4.484], [-12.151, 1.872, 5.027], [-9.108, 1.871, 5.065], [-6.082, 1.871, 5.067], [-3.04, 1.886, 5.024], [-10.602, 4.291, 6.277], [-7.604, 4.294, 6.313], [-4.584, 4.243, 6.259], [-1.519, 4.261, 6.244], [-3.044, 1.407, 6.767], [-12.149, 1.391, 6.776], [-9.101, 1.426, 6.835], [-6.072, 1.429, 6.84], [-4.559, 0.417, 7.141], [-1.532, 0.413, 7.118], [-10.62, 0.423, 7.156], [-7.582, 0.443, 7.239], [-3.045, 4.617, 7.354], [-12.15, 4.624, 7.366], [-6.082, 4.625, 7.43], [-9.111, 4.645, 7.454], [-12.132, 2.75, 8.042], [-3.039, 2.735, 8.084], [-9.086, 2.739, 8.218], [-6.108, 2.738, 8.226], [-1.539, 4.832, 8.748], [-4.578, 4.782, 8.779], [-10.584, 4.812, 8.843], [-7.553, 4.787, 9.019], [-1.54, 2.936, 9.408], [-10.619, 2.927, 9.503], [-4.578, 2.936, 9.543], [-7.585, 2.918, 9.705], [-4.539, 1.046, 9.822], [-1.475, 1.063, 9.868], [-3.006, 0.101, 9.898], [-10.641, 1.05, 9.942], [-12.144, 0.024, 10.042], [-10.668, 6.13, 10.12], [-7.609, 0.979, 10.161], [-6.022, 0.058, 10.228], [-12.183, 3.321, 10.482], [-3.06, 3.26, 10.634], [-9.104, 3.274, 10.874], [-6.028, 3.061, 10.95], [-4.414, 5.465, 11.576], [-1.593, 5.273, 11.713], [-11.131, 5.486, 11.826], [-12.343, 4.11, 12.012], [-3.094, 4.35, 12.02], [-7.101, 6.004, 12.057], [-9.28, 3.322, 12.641], [-5.861, 2.789, 12.696], [-1.387, 2.855, 12.825], [-11.052, 3.026, 12.85], [-5.478, 5.882, 12.923], [-9.234, 0.14, 13.357], [-12.224, 1.819, 13.497], [-8.219, 5.831, 13.47], [-2.889, 2.127, 13.629], [-7.68, 1.887, 14.218], [-4.208, 4.014, 14.328], [-6.701, 4.22, 14.587], [-1.676, 0.174, 14.694], [-12.8, 6.065, 14.787], [-10.099, 2.028, 14.846], [-5.496, 2.267, 15.718], [-1.983, 4.31, 15.808], [-11.544, 4.076, 15.816], [-8.904, 3.881, 15.822], [-5.421, 5.947, 15.838], [-7.94, 6.153, 15.909], [-8.968, 0.131, 16.049], [-2.944, 2.077, 16.06], [-12.547, 1.871, 16.18], [-7.665, 1.893, 17.171], [-4.173, 3.959, 17.096], [-12.744, 5.948, 17.321], [-10.329, 2.285, 17.278], [-6.787, 4.276, 17.195], [-1.768, 0.182, 17.286], [-11.493, 4.025, 18.462], [-7.949, 6.037, 18.427], [-2.879, 1.947, 18.544], [-9.325, 0.66, 18.731], [-5.709, 2.645, 18.592], [-2.264, 4.663, 18.677], [-8.632, 3.413, 18.959], [-5.112, 5.374, 18.919], [-12.222, 1.351, 19.006], [-9.822, 5.166, 20.229], [-4.716, 1.053, 20.102], [-1.224, 3.13, 20.232], [-12.524, 5.537, 20.106], [-7.421, 1.481, 20.024], [-3.868, 3.465, 20.194]]}, "structure_relaxed_in_r2scan": {"lattice_angstrom": [[-1.519, 6.128, 0.0], [-12.153, 0.0, 0.0], [3.51, -2.655, 36.923]], "species": ["Al", "Al", "Al", "Cu", "Al", "Al", "Cu", "Al", "Cu", "Cu", "Cu", "Cu", "Cu", "Cu", "Cu", "Ga", "Al", "Al", "Al", "Al", "Al", "Al", "O", "O", "O", "O", "O", "O", "O", "O", "Ga", "Ga", "Ga", "O", "O", "O", "O", "Ga", "Ga", "Ga", "Ga", "Ga", "O", "O", "O", "O", "O", "O", "O", "O", "Ga", "Ga", "Ga", "Ga", "O", "O", "O", "O", "Ga", "Ga", "Ga", "Ga", "O", "O", "O", "O", "O", "O", "O", "O", "Ga", "Ga", "Ga", "Ga", "O", "O", "O", "O", "Ga", "Ga", "Ga", "Ga", "O", "O", "O", "O", "O", "O", "O", "O", "Ga", "Ga", "Ga", "Ga", "O", "O", "O", "O", "Ga", "Ga", "Ga", "Ga", "O", "O", "O", "O", "O", "O", "O", "O", "Ga", "Ga", "Ga", "Ga", "O", "O", "O", "O", "Ga", "Ga", "Ga", "Ga", "O", "O", "O", "O", "O", "O", "O", "O", "Ga", "Ga", "Ga", "Ga", "O", "O", "O", "O", "Ga", "Ga", "Ga", "Ga", "O", "O", "O", "O", "O", "O", "O", "O", "Ga", "Ga", "Ga", "Ga", "O", "O", "O", "O", "Ga", "Ga", "Ga", "Ga", "O", "O", "O", "O", "O", "O", "O", "O", "Ga", "Ga", "Ga", "Ga", "O", "O", "Ga", "O", "Ga", "Ga", "O", "Ga", "O", "O", "O", "O", "O", "O", "O", "Al", "Al", "O", "Al", "Al", "O", "O", "Al", "Al", "Al", "Al", "Al", "Cu", "Cu", "Cu", "Cu", "Cu", "Cu", "Al", "Al", "Cu", "Al", "Al", "Cu", "Al", "Cu", "Al", "Cu", "Cu", "Cu", "Cu", "Cu", "Cu", "Al", "Al", "Al", "Al", "Al", "Al", "Al", "Al", "Al", "Cu", "Cu", "Cu", "Cu", "Cu", "Cu"], "cartesian_positions_angstrom": [[-9.507, 5.764, -15.588], [-0.993, 0.064, -15.455], [-9.622, 2.118, -15.516], [-6.99, 1.915, -15.451], [-6.051, 4.19, -15.357], [-13.06, 3.746, -15.424], [-3.495, 3.951, -15.394], [-4.488, 1.681, -15.344], [-10.566, -0.132, -15.297], [-10.772, 4.045, -14.459], [-2.312, 2.082, -14.281], [-8.306, 3.793, -14.327], [-5.872, -0.05, -14.128], [-4.7, 5.91, -14.107], [-11.907, 1.721, -14.068], [-8.075, 1.27, -13.377], [-3.202, 3.972, -12.913], [-10.44, 0.615, -12.549], [-1.408, 0.652, -12.563], [-12.172, 3.57, -12.642], [-6.062, 5.079, -12.176], [-9.162, 5.056, -12.157], [-1.604, 3.968, -11.833], [-4.649, 3.918, -11.789], [-7.597, 4.138, -11.694], [-10.684, 4.057, -11.653], [-1.493, 0.277, -10.798], [-10.607, 0.261, -10.777], [-4.526, -0.011, -10.699], [-9.123, 6.054, -10.627], [-4.594, 3.265, -10.072], [-7.582, 3.295, -10.057], [-1.58, 3.369, -10.07], [-12.188, 2.395, -9.906], [-3.056, 2.318, -9.898], [-6.097, 2.252, -9.89], [-9.102, 2.321, -9.852], [-10.621, 3.322, -9.968], [-12.141, 0.472, -9.6], [-3.025, 0.407, -9.589], [-6.061, 0.35, -9.575], [-9.101, 0.41, -9.547], [-4.52, 4.663, -8.834], [-1.529, 4.742, -8.844], [-7.573, 4.638, -8.756], [-10.669, 4.689, -8.739], [-1.519, 0.611, -8.152], [-10.653, 0.628, -8.138], [-4.546, 0.601, -8.13], [-7.597, 0.61, -8.1], [-3.044, 4.866, -7.425], [-6.07, 4.862, -7.409], [-12.158, 4.88, -7.396], [-9.109, 4.882, -7.382], [-12.159, 2.944, -7.117], [-3.033, 2.939, -7.122], [-6.067, 2.938, -7.108], [-9.12, 2.953, -7.091], [-4.552, 1.931, -6.819], [-1.52, 1.934, -6.823], [-7.594, 1.95, -6.809], [-10.637, 1.949, -6.808], [-1.528, 5.219, -6.262], [-10.642, 5.238, -6.239], [-7.585, 5.232, -6.242], [-4.553, 5.217, -6.258], [-10.638, 1.496, -5.033], [-7.595, 1.504, -5.029], [-4.553, 1.5, -5.034], [-1.518, 1.496, -5.039], [-1.519, 4.751, -4.484], [-10.634, 4.751, -4.484], [-7.596, 4.751, -4.484], [-4.557, 4.751, -4.484], [-12.153, 3.757, -4.196], [-9.115, 3.757, -4.196], [-6.076, 3.757, -4.196], [-3.038, 3.757, -4.196], [-12.153, 1.848, -3.866], [-9.115, 1.848, -3.866], [-6.076, 1.848, -3.866], [-3.038, 1.848, -3.866], [-1.519, 6.085, -3.178], [-10.634, 6.085, -3.178], [-7.596, 6.085, -3.178], [-4.557, 6.085, -3.178], [-10.634, 2.013, -2.462], [-7.596, 2.013, -2.462], [-4.557, 2.013, -2.462], [-1.519, 2.013, -2.462], [-10.634, 0.123, -1.775], [-7.596, 0.123, -1.775], [-4.557, 0.123, -1.775], [-1.519, 0.123, -1.775], [-12.153, 4.341, -1.445], [-9.115, 4.341, -1.445], [-6.076, 4.341, -1.445], [-3.038, 4.341, -1.445], [-10.634, 3.348, -1.156], [-7.596, 3.348, -1.156], [-4.557, 3.348, -1.156], [-1.519, 3.348, -1.156], [-12.153, 0.476, -0.616], [-9.115, 0.476, -0.616], [-6.076, 0.476, -0.616], [-3.038, 0.476, -0.616], [-10.634, 2.88, 0.616], [-7.596, 2.88, 0.616], [-4.557, 2.88, 0.616], [-1.519, 2.88, 0.616], [-12.153, 0.008, 1.156], [-9.115, 0.008, 1.156], [-6.076, 0.008, 1.156], [-3.038, 0.008, 1.156], [-12.153, 5.143, 1.445], [-9.115, 5.143, 1.445], [-6.076, 5.143, 1.445], [-3.038, 5.143, 1.445], [-12.153, 3.233, 1.775], [-9.115, 3.233, 1.775], [-6.076, 3.233, 1.775], [-3.038, 3.233, 1.775], [-12.153, 1.343, 2.462], [-9.115, 1.343, 2.462], [-6.076, 1.343, 2.462], [-3.038, 1.343, 2.462], [-10.634, 3.399, 3.178], [-7.596, 3.399, 3.178], [-4.557, 3.399, 3.178], [-1.519, 3.399, 3.178], [-10.634, 1.509, 3.866], [-7.596, 1.509, 3.866], [-4.557, 1.509, 3.866], [-1.519, 1.509, 3.866], [-12.153, 5.727, 4.196], [-9.115, 5.727, 4.196], [-6.076, 5.727, 4.196], [-3.038, 5.727, 4.196], [-10.634, 4.734, 4.484], [-7.596, 4.734, 4.484], [-4.557, 4.734, 4.484], [-1.519, 4.734, 4.484], [-12.152, 1.853, 5.006], [-9.109, 1.854, 5.041], [-6.082, 1.853, 5.041], [-3.043, 1.864, 5.004], [-10.609, 4.281, 6.255], [-7.606, 4.286, 6.289], [-4.587, 4.238, 6.239], [-1.525, 4.249, 6.221], [-3.052, 1.392, 6.768], [-12.157, 1.379, 6.776], [-9.111, 1.421, 6.835], [-6.079, 1.42, 6.837], [-4.57, 0.39, 7.057], [-1.539, 0.39, 7.046], [-10.624, 0.402, 7.08], [-7.591, 0.424, 7.161], [-3.049, 4.603, 7.365], [-12.158, 4.607, 7.377], [-6.089, 4.606, 7.442], [-9.114, 4.626, 7.462], [-12.152, 2.743, 8.013], [-3.037, 2.73, 8.054], [-9.103, 2.734, 8.188], [-6.116, 2.731, 8.189], [-1.551, 4.832, 8.724], [-4.583, 4.778, 8.762], [-10.606, 4.811, 8.809], [-7.583, 4.767, 8.963], [-1.561, 2.923, 9.414], [-10.621, 2.924, 9.528], [-4.602, 2.922, 9.558], [-7.598, 2.909, 9.734], [-4.552, 1.026, 9.763], [-1.496, 1.042, 9.822], [-3.026, 0.08, 9.933], [-10.666, 1.036, 9.862], [-12.164, 0.012, 10.056], [-10.687, 6.132, 10.111], [-7.62, 0.965, 10.063], [-6.036, 0.042, 10.207], [-12.204, 3.327, 10.45], [-3.075, 3.253, 10.606], [-9.13, 3.242, 10.857], [-6.035, 3.038, 10.92], [-4.428, 5.42, 11.571], [-1.613, 5.247, 11.684], [-11.161, 5.496, 11.782], [-12.363, 4.096, 12.006], [-3.1, 4.316, 12.052], [-7.118, 5.914, 11.983], [-9.314, 3.348, 12.667], [-5.847, 2.771, 12.714], [-1.407, 2.821, 12.799], [-11.082, 3.019, 12.788], [-5.499, 5.851, 12.933], [-9.203, 0.086, 13.356], [-12.216, 1.852, 13.535], [-8.218, 5.766, 13.432], [-2.928, 2.081, 13.591], [-7.67, 1.876, 14.174], [-4.162, 4.0, 14.355], [-6.648, 4.244, 14.583], [-1.653, 0.165, 14.684], [-12.77, 6.059, 14.759], [-10.066, 2.002, 14.876], [-5.464, 2.284, 15.745], [-1.933, 4.3, 15.76], [-11.518, 4.079, 15.848], [-8.856, 3.885, 15.763], [-5.387, 5.949, 15.851], [-7.898, 6.169, 15.868], [-8.888, 0.1, 16.054], [-2.901, 2.078, 16.031], [-12.517, 1.867, 16.183], [-7.626, 1.907, 17.133], [-4.11, 3.948, 17.106], [-12.701, 5.956, 17.276], [-10.286, 2.311, 17.27], [-6.757, 4.301, 17.178], [-1.742, 0.186, 17.275], [-11.443, 4.052, 18.492], [-7.914, 6.076, 18.405], [-2.847, 1.976, 18.524], [-9.274, 0.681, 18.723], [-5.676, 2.666, 18.582], [-2.204, 4.681, 18.676], [-8.595, 3.434, 18.909], [-5.094, 5.382, 18.909], [-12.204, 1.364, 18.963], [-9.78, 5.181, 20.23], [-4.678, 1.073, 20.08], [-1.171, 3.149, 20.236], [-12.486, 5.591, 20.122], [-7.384, 1.509, 20.036], [-3.817, 3.5, 20.218]]}}], "notes_on_the_results": {"notes": ["in cells 2 and 4 one or more of the contact's atoms have at least four O neighbours, as in their oxide, which the mixed layer's thickness can miss; the barrier is that of this reacted interface", "in cells 1, 2, 3 and 4 the two interfaces together hold much more O than the semiconductor's formula gives, as the search could add and remove atoms; a real contact with less O to draw on could have another barrier", "at electron barriers under 0.31 eV the Fermi level is inside r²SCAN's own conduction band, whose electrons may hold the barrier up", "in 1 of its 4 cells the two crystals have mixed, so the interface isn't abrupt: the barrier there is that of the mixed layer found, and not of the contact's own crystal and face, and the interface energy includes the heat of that reaction, as far as this thin cell and short search let it go", "the search could add or remove atoms at the chemical potentials given, as if from a reservoir, and the interface energy includes what that gained; had the two crystals been their only source, with pure elements left over, the same cells would give −0.10 J/m², or less if those elements reacted in turn", "the valence edge is the highest level on the k-mesh, without spin–orbit coupling, so the gap and the hole barrier may be a little over this method's converged values"]}, "run_times": ["structure search with the learned potential PET-MAD, 7 runs (118 to 259 atoms): 773 to 1,316 s each on 16 vCPUs (AMD EPYC, Intel Xeon).", "r²SCAN relaxation, 4 runs (129 to 259 atoms): 138 to 598 s each on 16 vCPUs (Intel Xeon).", "r²SCAN single point (240 atoms): 804 s on 16 vCPUs (Intel Xeon).", "r²SCAN single point, 3 runs (129 to 259 atoms): 90 to 215 s each on 16 vCPUs (AMD EPYC)."]}